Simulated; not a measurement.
{"formula": "MnAlF5", "space_group": "Cmcm", "property": "band gap", "method": {"name": "HSE06, without phonons or spin–orbit coupling", "program": "dft", "known_error": "We have no test on such salts of divalent manganese, and in our tests on ten ionic halides without moments, to which it gave 4 to 6 eV, HSE06 was 1.1 to 2.6 eV narrower than the measured band gap."}, "notes": ["Whether the gap is direct is judged in the zone of the magnetic cell, which is twice as large as the crystal's primitive cell and folds its bands.", "Excitations within a partly filled d shell can absorb light far below this gap.", "The remaining notes are on the crystal's structure and ground state.", "r²SCAN+U can choose the wrong magnetic order, or give one to a crystal that really has none."], "structure": {"cell": {"a": 3.59, "b": 9.897, "c": 9.518}, "sites": [["Mn", "4a", 0, 0, 0], ["Al", "4c", 0, 0.2953, 0.25], ["F", "4c", 0, 0.8079, 0.25], ["F", "8f", 0, 0.1713, 0.1165], ["F", "8f", 0, 0.428, 0.1154]], "relaxed_in": "r²SCAN+U (U = 1.7 eV on Mn)", "starting_structure": "a measured one from the Crystallography Open Database"}, "values": {"band_gap_eV": 6.08, "gap_type": "direct", "least_direct_gap_eV": 6.08, "sizes_of_the_largest_moments_within_atomic_spheres_μB": {"Mn": 4.2}}, "measured": ["Measured on MnAlF5 (phase not stated): ordered moment 4.05 μB (for Mn, 1.2 K)."], "ground_state": {"method": "r²SCAN+U", "program": "dft", "energy_above_hull_meV_per_atom": 12, "band_gap_eV": 4.9, "magnetic_order": "antiferromagnetic"}, "run_times": {"this_property": ["HSE06 single point (28 atoms, 18 k-points, spin-polarised): 91 s on 16 vCPUs (AMD EPYC)."]}}